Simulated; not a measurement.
{"formula": "C2H3N3S", "space_group": "P2_1/c", "property": "orbital make-up of the electronic states", "method": {"name": "r²SCAN+rVV10, with Löwdin's projections of the states", "program": "our DFT code", "known_error": "In our tests on 61 crystals, our DFT code and VASP agreed within 0.05 eV on a centre and 1 point on a share nine times in ten, but another choice of orbitals often changes a share by 10 to 60% of itself, and typically moves a centre by 0.1 eV, or by 0.3 for an early metal's d and 0.7 for a metal's p."}, "notes": ["Our DFT code projects the states on free atoms' orbitals, made orthogonal by Löwdin's method, and our own script averages over energy, so counts and shares are approximate.", "A shell's centre is the mean energy of the middle 80% of its filled states, over all its element's atoms, and its marks are the means around their 10% and 90% points. Its count includes its share of the bonds, so a formally empty shell has one too.", "Energies are from the valence-band top, and states are counted down to −12 eV. A shell may have gaps between its marks, so its centre is a mean and needn't be a level. Weight in a distant band can pull a mark far out, and the centre too.", "The shares of the highest filled and the lowest empty state are means over any states that are degenerate with them. Those within 0.3 eV can differ, since a flatter band nearby can outweigh that state.", "The rest of the states lies in shells that aren't named, such as most elements' outer s, or in no orbital, as between the atoms.", "The remaining notes are on the crystal's structure and ground state.", "In a crystal of molecules, the gap in r²SCAN+rVV10 was typically 35 to 45% narrower than by G₀W₀ in our tests."], "caution": "Some of these results are doubtful; see the notes after them.", "values": {"filled_shells": {"C 2p": {"electrons_per_atom": 2.4, "centre_eV": -5.76, "lower_mark_eV": -10.0, "upper_mark_eV": -1.4}, "H 1s": {"electrons_per_atom": 0.6, "centre_eV": -7.71, "lower_mark_eV": -10.4, "upper_mark_eV": -4.6}, "N 2p": {"electrons_per_atom": 3.7, "centre_eV": -4.66, "lower_mark_eV": -9.9, "upper_mark_eV": -0.5}, "S 3p": {"electrons_per_atom": 3.9, "centre_eV": -3.7, "lower_mark_eV": -7.9, "upper_mark_eV": -1.5}}, "shares_within_0.3_eV_of_the_valence_band_top_percent": {"N 2p": 70, "C 2p": 19, "S 3p": 9, "the rest": 2}, "shares_within_0.3_eV_of_the_conduction_band_bottom_percent": {"C 2p": 47, "N 2p": 27, "S 3p": 16, "H 1s": 1, "the rest": 10}, "shares_of_the_highest_filled_state_percent": {"N 2p": 74, "C 2p": 17, "S 3p": 8, "the rest": 1}, "shares_of_the_lowest_empty_state_percent": {"C 2p": 47, "N 2p": 27, "S 3p": 15, "H 1s": 1, "the rest": 10}}, "structure": {"cell": {"a": 5.468, "b": 13.285, "c": 6.304, "beta": 122.04}, "sites": [["C", "4e", 0.1091, 0.1706, -0.0012], ["C", "4e", 0.3527, 0.5916, 0.679], ["H", "4e", 0.3048, 0.2093, 0.0433], ["H", "4e", 0.2665, 0.073, 0.4938], ["H", "4e", 0.3017, 0.0084, 0.7583], ["N", "4e", 0.078, 0.1231, 0.1624], ["N", "4e", 0.1838, 0.5783, 0.4339], ["N", "4e", 0.3827, 0.0546, 0.6794], ["S", "4e", 0.1895, 0.6639, 0.8025]], "relaxed_in": "r²SCAN+rVV10", "starting_structure": "a measured one from the Crystallography Open Database"}, "ground_state": {"method": "r²SCAN+rVV10", "program": "our DFT code", "energy_above_hull_meV_per_atom": 223, "magnetic_order": "none"}, "notes_on_the_results": {"notes": ["What a shell has below the lowest energy that is counted, as in the 2s bands of N, O and F, is left out, so its count can be short. That limit may run through a band here, so the marks and centres of H 1s may depend on it."]}, "run_times": {"this_property": ["Our DFT code, r²SCAN+rVV10 single point with density of states (36 atoms, 75 k-points, 605-point k-mesh for the density of states): 61 s on 16 vCPUs (AMD EPYC)."]}}